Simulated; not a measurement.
{"series": "B as an interstitial at the grain boundaries of WSi2 (C11b)", "what_changes": "the boundary", "about": "These values are gathered from the members' own records, and the series may have further members that aren't given here. A pair of members is compared in the methods that have both. The methods disagree on it if two put it in opposite orders, each by more than any stated margin, and it's otherwise too close to tell if one is within that margin. Signs are counted likewise. A percentage is null where the mean size is within the margin. Agreement between methods doesn't show that they're right.", "quantities": [{"quantity": "segregation energy, in eV: the guest's lowest form at the boundary less its lowest in the bulk, so negative where it's bound", "methods_and_checks": ["r²SCAN relaxations, from a learned potential's search, with the other methods as single points on those structures, scaled to their own lattices. They're at 0 K, with one guest in a small periodic cell. A guest is kept to its named sort of site, in the bulk too, though it may prefer another. In our tests on 6 cases in conducting compounds, twice the area moved the lowest segregation energy by 0.03 eV on average (3% of the mean size, and at most 0.05 eV), and the change in the work of separation by 0.02 eV on average (2% of the mean size, and at most 0.03 eV). Harder searches on other potentials found a form over 0.05 eV lower, in the bulk or at the boundary, in 1 of 20 random cases, and on the faces in 1 of 20. The wider cells were of NiAl, RuAl and TiN, the searches were in those, ZrN and TaN, and neither had a silicide or an antisite. An added guest in a conducting compound has many forms. The perfect crystal's energy, from which a segregation energy counts, is corrected to a cell of 432 sites, by a method's own change there, or else by that of r²SCAN (or RPBE, for RPBE+D4). In MoSi2 and WSi2 a defect's energy can converge slowly with the cell's size. So a weak binding's sign may differ at a lower coverage. Too few measurements could be compared to pass or fail our segregation energies in conducting compounds. Against the only one, a loosely measured free energy in NiAl, r²SCAN bound the guest too strongly, by 438% of the measured size."], "members": [{"member": "(103)[010] symmetric tilt boundary", "r²SCAN": -1.44, "PBEsol": -1.49, "RPBE": -1.61}, {"member": "(211) twin boundary", "r²SCAN": -1.71, "PBEsol": -1.55, "RPBE": -1.64}, {"member": "(112)[1-10] symmetric tilt boundary", "r²SCAN": -1.86, "PBEsol": -1.99, "RPBE": -1.88}, {"member": "(114)[1-10] symmetric tilt boundary", "r²SCAN": -1.85, "PBEsol": -1.87, "RPBE": -1.79}], "agreement": {"margin": 0.05, "all methods": {"on_each_member's_sign": {"agree": 4, "disagree": 0}, "on_each_pair's_order": {"agree": 4, "disagree": 0, "too_close_to_tell": 2}}, "PBEsol against r²SCAN": {"on_each_member's_sign": {"agree": 4, "disagree": 0}, "on_each_pair's_order": {"agree": 5, "disagree": 0, "too_close_to_tell": 1}, "mean_difference": -0.01, "mean_absolute_difference_as_percent_of_the_mean_size": 5.2, "mean_absolute_difference_in_changes_between_members_as_percent_of_their_mean_size": 64.3}, "RPBE against r²SCAN": {"on_each_member's_sign": {"agree": 4, "disagree": 0}, "on_each_pair's_order": {"agree": 4, "disagree": 0, "too_close_to_tell": 2}, "mean_difference": -0.015, "mean_absolute_difference_as_percent_of_the_mean_size": 4.7, "mean_absolute_difference_in_changes_between_members_as_percent_of_their_mean_size": 57.1}}}, {"quantity": "change in the ideal work of separation, in eV for each guest, when the boundary is parted into two free faces, with the guest in its lowest form on or just under either face", "methods_and_checks": ["r²SCAN relaxations, from a learned potential's search, with the other methods as single points on those structures, scaled to their own lattices. They're at 0 K, with one guest in a small periodic cell. A guest is kept to its named sort of site, in the bulk too, though it may prefer another. In our tests on 6 cases in conducting compounds, twice the area moved the lowest segregation energy by 0.03 eV on average (3% of the mean size, and at most 0.05 eV), and the change in the work of separation by 0.02 eV on average (2% of the mean size, and at most 0.03 eV). Harder searches on other potentials found a form over 0.05 eV lower, in the bulk or at the boundary, in 1 of 20 random cases, and on the faces in 1 of 20. The wider cells were of NiAl, RuAl and TiN, the searches were in those, ZrN and TaN, and neither had a silicide or an antisite. An added guest in a conducting compound has many forms. Too few measurements could be compared to pass or fail our changes to cohesion in conducting compounds. r²SCAN had the right sign for 0 of 2 guests that mechanical tests find to strengthen NiAl's boundaries, or for 2 of 2 with the guest left where the cut finds it. No other compound was checked."], "members": [{"member": "(103)[010] symmetric tilt boundary", "r²SCAN": -1.74, "PBEsol": -1.56, "RPBE": -1.48}, {"member": "(211) twin boundary", "r²SCAN": -1.05, "PBEsol": -1.08, "RPBE": -0.96}, {"member": "(112)[1-10] symmetric tilt boundary", "r²SCAN": -0.61, "PBEsol": -0.49, "RPBE": -0.47}, {"member": "(114)[1-10] symmetric tilt boundary", "r²SCAN": -1.06, "PBEsol": -1.07, "RPBE": -0.99}], "agreement": {"margin": 0.05, "all methods": {"on_each_member's_sign": {"agree": 4, "disagree": 0}, "on_each_pair's_order": {"agree": 5, "disagree": 0, "too_close_to_tell": 1}}, "PBEsol against r²SCAN": {"on_each_member's_sign": {"agree": 4, "disagree": 0}, "on_each_pair's_order": {"agree": 5, "disagree": 0, "too_close_to_tell": 1}, "mean_difference": 0.065, "mean_absolute_difference_as_percent_of_the_mean_size": 7.6, "mean_absolute_difference_in_changes_between_members_as_percent_of_their_mean_size": 22.4}, "RPBE against r²SCAN": {"on_each_member's_sign": {"agree": 4, "disagree": 0}, "on_each_pair's_order": {"agree": 5, "disagree": 0, "too_close_to_tell": 1}, "mean_difference": 0.14, "mean_absolute_difference_as_percent_of_the_mean_size": 12.6, "mean_absolute_difference_in_changes_between_members_as_percent_of_their_mean_size": 18.2}}}]}